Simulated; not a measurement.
{"formula": "VWIrPt", "space_group": "Pmmm", "property": "Mössbauer parameters", "of": {"nucleus": "193Ir"}, "method": {"name": "r²SCAN", "program": "dft", "known_error": "These runs use's own PAW data, which differ from the ground state's."}, "notes": ["Spin–orbit coupling is left out, which can move the gradients at and beside W, Ir and Pt. In our tests it moved some heavy elements' by next to nothing, and Bi's in Bi₂Se₃ by over half."], "values": {"sites": {"Ir": {"isomer_shift_mm_per_s": 0.89, "quadrupole_splitting_mm_per_s": -1.22, "Vzz_1e21_V_per_m2": -7.84, "asymmetry": 0.2, "Vzz_axis": "along c"}}}, "structure": {"cell": {"a": 3.818, "b": 3.867, "c": 3.907}, "sites": [["V", "1a", 0, 0, 0], ["W", "1f", 0.5, 0.5, 0], ["Ir", "1g", 0, 0.5, 0.5], ["Pt", "1d", 0.5, 0, 0.5]], "relaxed_in": "r²SCAN", "starting_structure": "a calculated one from the Alexandria database"}, "ground_state": {"method": "r²SCAN", "program": "dft", "energy_above_hull_meV_per_atom": 61, "magnetic_order": "none"}, "notes_on_the_results": {"notes": ["The parameters are for atoms at rest. Velocities are for the γ ray of 73 keV. The splitting has the sign of eQVzz, for the ground level's tabulated quadrupole moment Q of +751 mb (Stone, IAEA, INDC(NDS)-0833, 2021).", "By Löwdin's projections in the DFT code, Ir's d orbitals hold 7.92 electrons, and dxy + dx²−y² − (dxz + dyz)/2 − dz² is +0.01, with z along the axis of Vzz. These counts move charge from anions to cations, so they compare only between sites with like neighbours, and to about 0.03 electron. A positive imbalance makes Vzz more positive, but uneven p orbitals, which aren't counted, often outweigh it.", "The isomer shift is against Ir metal, from the density at the nucleus by a straight line that is fitted to the measured shifts of 7 sites. So few sites make the known error itself unsure, and five of them are complex ions, which we calculated in salts of our own choice."]}, "run_times": {"this_property": ["r²SCAN single point with electric field gradients (4 atoms, 17,556 k-points): 2.2 min on 4 vCPUs (Intel Xeon).", "r²SCAN single point with electric field gradients on a coarser k-mesh as a check (4 atoms, 6,750 k-points): 82 s on 4 vCPUs (Intel Xeon).", "r²SCAN single point (4 atoms, 3,456 k-points): 36 s on 4 vCPUs (AMD EPYC).", "Together these used 17 vCPU-minutes."]}}